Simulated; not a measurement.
{"material": "HfC on ZnO(0001)", "family": "contacts to zinc oxide and gallium oxide", "design": {"semiconductor": "ZnO", "face": "(0001)", "contact": "HfC"}, "name": "HfC on ZnO(0001)", "semiconductor": "ZnO", "semiconductor_face": "(0001)", "contact": "HfC", "contact_structure": "rock salt", "contact_space_group": "Fm-3m", "spin": "none, so any magnetic order is left out", "terminating_element": null, "segregated_element": null, "method": "Periodic cells of alternating semiconductor and contact, each with two interfaces and its own orientation of the contact, which takes the strain. The learned potential PET-MAD chose each cell's endings and arrangement. Our DFT code then relaxed all but the semiconductor's middle in r²SCAN (PAW, 480 eV). A barrier joins r²SCAN's Fermi level to the bulk's HSE06 band edges through the electrostatic potential in that middle, with spin–orbit coupling in the valence edge. It is the named face's, and the interface energy is the mean of that face's and the opposite one's. The interface energy is against the bulk semiconductor and the strained contact, whose strain energy is the learned potential's, at the chemical potentials given, which are in the middle of any range that is left free, and against the pure element for any added atoms. That with no reservoir has each cell at the potentials that favour it least, of those that the two crystals allow. A relaxation has settled once its forces are under 0.12 eV/Å and the next step promises under 0.03 eV, or once they are under 0.35 eV/Å and two steps have gained under 0.03 eV.", "check_against_measurements": {"summary": "This method failed its comparison with measurements on such contacts. Against published electron barriers of 28 contacts on ZnO and β-Ga₂O₃, it was 0.57 eV off (root mean square), and 0.28 eV too low on average. The difference between two contacts was 0.75 eV off, which is worse than the 0.25 eV of predicting none, as it makes barriers vary with the metal far more than measured ones do. Compounds and interface energies are unchecked. That comparison came before the search was made to favour stoichiometric faces, and a rerun of most of its cases was still worse than predicting none. The calculated gaps of ZnO and β-Ga₂O₃ are only 2.50 and 4.19 eV, against a measured 3.35 (as quoted in Allen's thesis, University of Canterbury, 2008) and 4.88 (as quoted by Mock et al., Physical Review B 96, 245205, 2017), so hole barriers are probably too low. So these values are this method's, and aren't known to be a real contact's.", "properties": {}}, "notes": ["on this polar face the barrier is rough, as the potential's slope in the semiconductor's middle is followed in a straight line to the face", "every interface is clean and at 0 K; the search lets the outer 3 to 4 Å of each crystal mix, which for a reactive metal can take up most or all of the contact, as that may be only 11 Å thick", "the search is short and can miss the lowest arrangement, and the barriers have no image lowering or band bending", "the k-mesh is shifted to leave out the zone's centre, so states at a band's very edge aren't sampled; a negative barrier means that the Fermi level lies in the band, and its size is rough", "VASP supplied the band edges' small steps from the k-mesh to the true extrema, and the spin–orbit shift", "in choosing the cells, any more or less O than a stoichiometric face has was priced at whichever end of the semiconductor's range of chemical potentials favours it least", "the search could add or remove outer atoms, so the element that meets the contact needn't be the one that usually ends this face"], "caution": "Some of these results are doubtful; see the notes after them.", "electron_barrier_eV": -0.45, "hole_barrier_eV": 2.95, "hse06_band_gap_eV": 2.5, "interface_energy_J_per_m2": -4.11, "interface_energy_with_no_reservoir_J_per_m2": -0.17, "values_are": "means over the cells", "cells_without_a_result": 0, "barrier_standard_error_eV": 0.27, "barrier_standard_error_is": "from the 0.27 eV by which such a contact's cells usually scatter", "chemical_potentials_against_the_elements_eV": {"Zn": -1.64, "O": -1.64, "Hf": -1.14, "C": -1.14}, "cells": [{"contact_face": "(111)", "contact_strains_percent": [-1.3, -1.3], "area_angstrom2": 27.3, "formula": "C15Hf21O28Zn24", "electron_barrier_eV": -0.45, "hole_barrier_eV": 2.95, "interface_energy_J_per_m2": -4.11, "rough_electron_barrier_at_the_opposite_face_eV": 0.1, "depth_of_the_deepest_atom_whose_bonding_differs_from_the_bulks_angstrom": 5.2, "k_mesh": [6, 6, 1], "largest_force_eV_per_angstrom": 0.145, "relaxation_settled": true, "thickest_mixed_layer_angstrom": 1.5, "contact_atoms": 36, "contact_atoms_over_3.6_angstrom_from_the_semiconductors": 21, "structure_from_the_learned_potential": {"lattice_angstrom": [[0.0, 5.61, 0.0], [-4.858, -2.805, 0.0], [1.286, -0.981, 41.424]], "species": ["Hf", "Hf", "Hf", "C", "C", "C", "Hf", "Hf", "Hf", "O", "O", "O", "Hf", "O", "Zn", "Zn", "Zn", "O", "O", "O", "Zn", "Zn", "Zn", "O", "O", "O", "Zn", "Zn", "Zn", "O", "O", "O", "Zn", "Zn", "Zn", "O", "O", "O", "Zn", "Zn", "Zn", "O", "O", "O", "Zn", "Zn", "Zn", "O", "O", "O", "Zn", "Zn", "Zn", "Zn", "Zn", "Zn", "O", "O", "O", "Hf", "Hf", "O", "O", "O", "Hf", "Hf", "Hf", "C", "C", "C", "Hf", "Hf", "Hf", "C", "C", "C", "Hf", "Hf", "Hf", "C", "C", "C", "Hf", "Hf", "Hf", "C", "C", "C"], "cartesian_positions_angstrom": [[-2.97, 1.904, -17.188], [-4.585, -0.893, -17.177], [-1.342, 4.709, -17.176], [-4.589, 0.97, -15.74], [-2.969, 3.778, -15.727], [-1.345, 0.969, -15.727], [-1.386, 2.818, -14.533], [-2.967, 0.055, -14.53], [-4.57, 2.834, -14.528], [-3.109, 1.822, -13.296], [-1.156, 4.606, -13.209], [-4.572, -0.681, -13.218], [-4.743, 0.88, -11.844], [-1.158, 2.855, -10.684], [-2.352, -0.466, -10.091], [-4.872, -1.628, -10.08], [-3.035, 2.156, -10.097], [-1.667, -0.897, -8.225], [-4.85, -0.99, -8.164], [-3.196, 1.897, -8.116], [-1.561, 2.847, -7.541], [-0.017, 5.559, -7.483], [-3.275, 0.015, -7.474], [-3.246, 0.004, -5.527], [-0.004, -0.009, -5.533], [-1.608, 2.816, -5.565], [-0.01, 1.865, -4.897], [-1.626, 4.67, -4.892], [-3.224, 1.882, -4.902], [0.0, 1.87, -2.929], [-1.619, 4.675, -2.929], [-3.239, 1.87, -2.929], [-3.239, 0.0, -2.296], [0.0, 0.0, -2.296], [-1.619, 2.805, -2.296], [-3.239, 0.0, -0.316], [0.0, 0.0, -0.316], [-1.619, 2.805, -0.316], [0.0, 1.87, 0.316], [-1.619, 4.675, 0.316], [-3.239, 1.87, 0.316], [0.0, 1.87, 2.296], [-1.619, 4.675, 2.296], [-3.239, 1.87, 2.296], [-3.239, 0.0, 2.929], [0.0, 0.0, 2.929], [-1.619, 2.805, 2.929], [-3.252, 0.002, 4.93], [-0.006, 0.004, 4.931], [-1.63, 2.798, 4.937], [-0.01, 1.87, 5.582], [-1.63, 4.675, 5.574], [-3.252, 1.868, 5.64], [-2.692, 0.299, 7.719], [-0.054, 4.891, 7.721], [-2.297, 3.19, 7.727], [-1.689, 2.546, 9.81], [-4.679, -2.709, 9.807], [-3.493, 0.132, 9.816], [-0.05, 1.857, 10.687], [-3.286, 1.859, 10.772], [-1.653, 1.116, 12.159], [-4.751, 0.814, 12.16], [-3.464, -1.967, 12.161], [-0.065, -0.011, 13.625], [-1.672, 2.801, 13.626], [-3.293, -0.019, 13.628], [-3.295, 1.857, 14.77], [-0.057, 1.857, 14.775], [-1.676, -0.947, 14.779], [-1.676, 0.924, 16.242], [-0.055, 3.729, 16.242], [-3.295, -1.883, 16.242], [-0.057, -0.012, 17.536], [-1.677, 2.792, 17.536], [-3.297, -0.012, 17.536], [-3.296, 1.86, 18.9], [-0.057, 1.859, 18.9], [-1.676, -0.946, 18.898], [-1.679, 0.923, 20.241], [-3.298, -1.881, 20.241], [-0.059, 3.728, 20.241], [-0.059, -0.01, 21.581], [-1.678, 2.796, 21.581], [-3.298, -0.01, 21.577], [-3.3, 1.859, 22.948], [-0.061, 1.859, 22.948], [-1.68, -0.946, 22.948]]}, "structure_relaxed_in_r2scan": {"lattice_angstrom": [[0.0, 5.61, 0.0], [-4.858, -2.805, 0.0], [1.269, -0.91, 41.403]], "species": ["Hf", "Hf", "Hf", "C", "C", "C", "Hf", "Hf", "Hf", "O", "O", "O", "Hf", "O", "Zn", "Zn", "Zn", "O", "O", "O", "Zn", "Zn", "Zn", "O", "O", "O", "Zn", "Zn", "Zn", "O", "O", "O", "Zn", "Zn", "Zn", "O", "O", "O", "Zn", "Zn", "Zn", "O", "O", "O", "Zn", "Zn", "Zn", "O", "O", "O", "Zn", "Zn", "Zn", "Zn", "Zn", "Zn", "O", "O", "O", "Hf", "Hf", "O", "O", "O", "Hf", "Hf", "Hf", "C", "C", "C", "Hf", "Hf", "Hf", "C", "C", "C", "Hf", "Hf", "Hf", "C", "C", "C", "Hf", "Hf", "Hf", "C", "C", "C"], "cartesian_positions_angstrom": [[-2.968, 1.847, -17.202], [-4.582, -0.95, -17.194], [-1.336, 4.65, -17.191], [-4.583, 0.911, -15.757], [-2.961, 3.718, -15.737], [-1.341, 0.912, -15.735], [-1.376, 2.764, -14.536], [-2.962, -0.009, -14.54], [-4.569, 2.782, -14.53], [-3.106, 1.758, -13.32], [-1.144, 4.554, -13.241], [-4.569, -0.77, -13.262], [-4.715, 0.804, -11.859], [-1.218, 3.028, -10.638], [-2.252, -0.595, -10.115], [-4.719, -1.475, -10.032], [-3.018, 2.082, -10.112], [-1.677, -0.871, -8.194], [-4.872, -0.953, -8.115], [-3.208, 1.928, -8.118], [-1.59, 2.876, -7.534], [-0.027, 5.584, -7.499], [-3.28, 0.053, -7.491], [-3.251, 0.02, -5.528], [-0.01, 0.003, -5.532], [-1.617, 2.83, -5.55], [-0.012, 1.879, -4.907], [-1.632, 4.689, -4.898], [-3.233, 1.894, -4.906], [0.0, 1.87, -2.929], [-1.619, 4.675, -2.929], [-3.239, 1.87, -2.929], [-3.239, 0.0, -2.296], [0.0, 0.0, -2.296], [-1.619, 2.805, -2.296], [-3.239, 0.0, -0.316], [0.0, 0.0, -0.316], [-1.619, 2.805, -0.316], [0.0, 1.87, 0.316], [-1.619, 4.675, 0.316], [-3.239, 1.87, 0.316], [0.0, 1.87, 2.296], [-1.619, 4.675, 2.296], [-3.239, 1.87, 2.296], [-3.239, 0.0, 2.929], [0.0, 0.0, 2.929], [-1.619, 2.805, 2.929], [-3.242, -0.071, 4.9], [0.001, -0.062, 4.919], [-1.62, 2.736, 4.925], [-0.025, 1.799, 5.639], [-1.623, 4.626, 5.557], [-3.208, 1.779, 5.625], [-3.751, 0.053, 7.657], [0.479, 5.691, 7.654], [-1.624, 3.574, 7.877], [-1.696, 2.605, 9.768], [-4.664, -2.607, 9.783], [-3.598, 0.205, 9.753], [-0.086, 1.918, 10.733], [-3.303, 1.911, 10.734], [-1.696, 1.192, 12.118], [-4.726, 0.849, 12.14], [-3.51, -1.947, 12.144], [-0.079, 0.004, 13.627], [-1.694, 2.826, 13.633], [-3.31, 0.005, 13.629], [-3.314, 1.881, 14.771], [-0.075, 1.88, 14.77], [-1.695, -0.923, 14.782], [-1.694, 0.943, 16.229], [-0.073, 3.747, 16.232], [-3.313, -1.862, 16.23], [-0.077, 0.005, 17.524], [-1.694, 2.814, 17.526], [-3.312, 0.006, 17.525], [-3.312, 1.875, 18.877], [-0.075, 1.875, 18.877], [-1.693, -0.93, 18.878], [-1.694, 0.939, 20.225], [-3.313, -1.865, 20.227], [-0.074, 3.744, 20.227], [-0.074, 0.003, 21.547], [-1.693, 2.809, 21.548], [-3.312, 0.003, 21.543], [-3.312, 1.875, 22.929], [-0.076, 1.871, 22.929], [-1.691, -0.932, 22.928]]}}], "notes_on_the_results": {"notes": ["in cell 1 one or more of the contact's atoms have at least four O neighbours, as in their oxide, which the mixed layer's thickness can miss; the barrier is that of this reacted interface", "in cell 1 the two interfaces together hold much more O than the semiconductor's formula gives, as the search could add and remove atoms; a real contact with less O to draw on could have another barrier", "at electron barriers under 0.37 eV the Fermi level is inside r²SCAN's own conduction band, whose electrons may hold the barrier up", "a negative interface energy may mean that the two crystals gain by reacting, or may come from where a free chemical potential was put in its range. The barrier is that of the arrangements found, and another search could give a different one", "the search could add or remove atoms at the chemical potentials given, as if from a reservoir, and the interface energy includes what that gained; had the two crystals been their only source, with pure elements left over, the same cells would give −0.17 J/m², or less if those elements reacted in turn"]}, "run_times": ["structure search with the learned potential PET-MAD, 2 runs (88 to 213 atoms): 277 to 959 s each on 16 vCPUs (AMD EPYC, Intel Xeon).", "r²SCAN relaxation in our DFT code (88 atoms): 466 s on 16 vCPUs (AMD EPYC).", "r²SCAN single point in our DFT code (88 atoms): 336 s on 16 vCPUs (AMD EPYC)."]}